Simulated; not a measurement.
{"formula": "RbPbNbS4", "space_group": "P2_1/m", "property": "spin–orbit splittings at the band edges", "method": {"name": "r²SCAN with spin–orbit coupling", "program": "dft", "known_error": "In our tests on 11 semiconductors with no atom heavier than tellurium, r²SCAN's split-off energies were typically 5% under the measured ones (in Carrier and Wei, arXiv:cond-mat/0403409), while its gaps are usually too narrow, and its spin splittings have had only one test against measurement (Sakano et al., arXiv:1205.3005)."}, "notes": ["The bands, and so the gap, were made self-consistent with spin–orbit coupling, with no atom moved.", "The crystal has an inversion, which with time reversal keeps every level twofold, so no band's spins are split.", "Coordinates of k are in the reciprocal axes of the conventional cell.", "The remaining notes are on the crystal's structure and ground state.", "The gap in r²SCAN+rVV10 is typically 20 to 30% too narrow, by our tests.", "With spin–orbit coupling a gap in r²SCAN+rVV10 is usually too narrow, so it needn't be nearer the real one than the gap without."], "structure": {"cell": {"a": 6.954, "b": 6.946, "c": 8.856, "beta": 107.42}, "sites": [["Rb", "2e", 0.2289, 0.25, 0.4363], ["Pb", "2e", 0.2588, 0.25, 0.9449], ["Nb", "2e", 0.7134, 0.25, 0.8177], ["S", "2e", 0.9086, 0.25, 0.6522], ["S", "2e", 0.9162, 0.25, 0.0719], ["S", "4f", 0.4999, 0.0064, 0.2225]], "relaxed_in": "r²SCAN+rVV10", "starting_structure": "a calculated one from the Alexandria database"}, "values": {"r²SCAN_gap_without_the_coupling_eV": 2.4, "r²SCAN_gap_with_the_coupling_eV": 2.25, "valence_top_at": "near k = (0.49, 0.38, 0.01)", "conduction_bottom_at": "near k = (0.5, 0.04, −0.5)", "valence_spin_splitting_meV": 0, "valence_spin_splitting_coefficient_α_eV_Å": 0, "conduction_spin_splitting_meV": 0, "conduction_spin_splitting_coefficient_α_eV_Å": 0}, "ground_state": {"method": "r²SCAN+rVV10", "program": "dft", "energy_above_hull_meV_per_atom": 24, "magnetic_order": "none"}, "notes_on_the_results": {"notes": ["Without the coupling, the conduction edge at the zone-boundary point k = (0.5, 0, −0.5) has three levels within 285 meV. With it, the second pair of levels there lies 145 meV higher than the first, and the third 402 meV higher. The closest fit to one threefold level has a split-off energy of 260 meV, with the reverse of the coupling's sign in p orbitals. That doesn't count as a value, since without the coupling another level lies 522 meV higher, and the coupling here may be strong enough to mingle the two.", "Without the coupling, the valence edge isn't a threefold level that lies clear of the other bands, so it gets no split-off energy."]}, "run_times": {"this_property": ["r²SCAN single point, 2 runs (14 atoms): 14 s (24 k-points) and 22 s (96 k-points) on 4 vCPUs (Intel Xeon).", "r²SCAN single point with band energies, 3 runs (14 atoms, 24 k-points): from 10 s (bands at 41 k-points) to 16 s (bands at 76 k-points) on 16 vCPUs (Intel Xeon), summing to 38 s.", "r²SCAN+SOC single point with band energies (14 atoms, 24 k-points, with a search for the band edges over many further k-points): 21 s on 16 vCPUs (Intel Xeon).", "Together these used 18 vCPU-minutes."]}}